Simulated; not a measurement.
{"formula": "PdRuF6", "space_group": "P-31c", "property": "band gap and magnetic moments under pressure", "method": {"name": "r²SCAN, from cells of slightly less and more volume with the shape and atoms relaxed, at 0 K", "program": "dft", "known_error": "In our tests of r²SCAN on nine mostly stiff crystals without moments, the gap's dE/d ln V was on average 1.0 eV from the measured one and its dE/dP 7 meV per GPa, though a soft crystal's error per GPa can be many times that, and those tests say nothing of a magnet's slopes."}, "notes": ["The remaining notes are on the crystal's structure and ground state.", "r²SCAN can choose the wrong magnetic order, or give one to a crystal that really has none."], "caution": "Some of these results are doubtful; see the notes after them.", "structure": {"cell": {"a": 4.995, "c": 9.596}, "sites": [["Pd", "2c", "1/3", "2/3", 0.25], ["Ru", "2b", 0, 0, 0], ["F", "12i", 0.0125, 0.317, 0.6182]], "relaxed_in": "r²SCAN", "starting_structure": "a calculated one from the Alexandria database"}, "values": {"gap_slope_with_pressure_meV_per_GPa": 6.7, "gap_slope_with_log_volume_eV": -0.32, "least_direct_gap_slope_with_log_volume_eV": -0.19, "log_moment_slope_with_log_volume": 0.15, "hydrostatic_bulk_modulus_GPa": 47.3}, "ground_state": {"method": "r²SCAN", "program": "dft", "energy_above_hull_meV_per_atom": 7, "band_gap_eV": 0.52, "magnetic_order": "antiferromagnetic", "kind_of_order_is_decided_in_this_method": false}, "notes_on_the_results": {"notes": ["With 2% less and more volume (steps of 0.02 in ln V), and the shape and atoms relaxed, in the same magnetic order, the pressure changes by +1.02 and −0.87 GPa, which is a bulk modulus of 47.3 GPa. Each 1% of volume changes a by 0.41% and c by 0.17%.", "The r²SCAN gap changes by +6 meV when squeezed and by −7 meV when stretched, so dE/d ln V is −0.32 eV and dE/dP is 6.7 meV per GPa.", "The least direct gap changes by +3 meV when squeezed and by −5 meV when stretched, so its dE/d ln V is −0.19 eV and its dE/dP is 4.1 meV per GPa.", "The integral of the spin density's size, which is 0.48 μB per atom, changes by −0.31% when squeezed and by +0.30% when stretched, so d ln m/d ln V is 0.15.", "A slope of under 1 eV in the volume is within the method's error, so even its sign is unsure.", "The remaining notes are on the crystal's structure and ground state.", "The crystal lies 7 meV per atom above another structure of this formula, one from Alexandria in space group R-3.", "The magnetic order is undecided, since the states that were compared may fill their orbitals differently.", "In its magnetic order, a distortion strains the crystal by up to 0.4% and shifts atoms by up to 0.05 Å, which is averaged out in the structure that is given.", "Without a U, the gap in r²SCAN of a compound with moments on an open d shell can be several times too narrow.", "The ground state leaves out spin–orbit coupling, which is strong on Ru, and can change or remove the moments, and with them the order and any gap."]}, "run_times": {"this_property": ["r²SCAN relaxation in a fixed cell, 9 runs (32 atoms, 90 k-points, spin-polarised): from 31 s (1 step) to 1.7 min (6 steps) on 16 vCPUs (AMD EPYC), summing to 8.9 min.", "r²SCAN single point with band energies, 3 runs (32 atoms, 90 k-points, bands at 61 k-points, spin-polarised): 39 to 55 s each on 16 vCPUs (AMD EPYC), summing to 2.2 min.", "Together these used 3.0 vCPU-hours."]}}